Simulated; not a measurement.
{"fragment": "SiH4", "formula": "SiH4", "covered_by": "Si*, 21 in the cell, or 16.9 a nm²", "face": "tetragonal MoSi₂(112)", "about": "Part of a network of reactions for the thermal atomic layer deposition of MoSi2 on itself. The slab was cut from the crystal at rev-vdW-DF2's lattice (a = 3.215, c = 7.867 Å), and is 8.3 Å thick, with its lowest 57% of atoms held and Si outermost. In rev-vdW-DF2 it had the lowest surface energy of 19 endings of 9 low-index faces that aren't polar, each in its smallest cell, at chemical potentials midway between those of the film's equilibria with its two neighbouring solids. In rev-vdW-DF2's tests of this slab with Cl, CO and an adatom, a finer k-mesh than the energies' moved an energy of adsorption by up to 0.02 eV (1.8%), a wider cell (where the site was the same) by 0.03 eV (2.3%), and more held layers by 0.09 eV (7.4%), where the percentages are of those energies' mean size. Its outer atoms shift off their symmetric places, in patterns that lie within 0.02 eV a cell of one another. The film is taken to be this form of the crystal, though it may grow in another, or be amorphous.", "method": "Plane-wave PAW DFT in our DFT code. rev-vdW-DF2 made the structures and vibrations, from starts that learned potentials proposed, and r²SCAN+rVV10, optB88-vdW and RPBE are single points on those structures. optB88-vdW is close kin to rev-vdW-DF2, so their agreement shows little. RPBE has no dispersion, so it binds large fragments too weakly, to the slab and to each other. A star marks what is adsorbed. Energies are electronic, with no zero-point energy unless they say so. PET-MAD ran with D3 dispersion. The slab is Mo24Si60, with its lowest 48 atoms held, in a cell of 1.24 nm² by 27.5 Å, with a dipole correction. Its k-mesh is 2×2 shifted for structures and 3×3 for energies, which are extrapolated from a Gaussian smearing of 0.2 eV. Each energy had a search for lower electronic states. rev-vdW-DF2's also tested for a magnet, and the other methods have spin only where it found one. In a bond or a structure the slab's atoms are marked (s) and the layer's (l), and z is from the slab's highest atom under the layer alone. Atoms count as bonded within 1.22 times the sum of their covalent radii plus 0.1 Å, and hollows of different stacking aren't told apart. Wavenumbers are with the slab held still, so by the reduced mass the stretch of a bond to one of its atoms is too low, by up to about half where that atom is much the lighter. The layer is held still too, so the stretch of a heavy atom's bond to one of its light atoms can be several times too low. The layer serves as the surface. Its atoms stay near their places in the lowest arrangement found in which all touch the slab, and none of the slab's moves by over about 1.8 Å. Each energy is taken against that layer alone. Whatever the equation names is added to the whole layer. Whether such a layer would form, or last at a process's temperature, isn't tested here.", "the_layer_alone_in_rev-vdW-DF2": {"copies_by_their_bonds": {"Si to 1 Si": 10, "Si to 1 Mo and 2 Si": 5, "Si to 1 Mo and 3 Si": 2, "no bond to the slab": 2, "Si to 1 Mo and 1 Si": 1, "Si to 1 Mo and 4 Si": 1}, "contacts_of_bonding_length_between_copies": {"Si–Si": 33}, "it_rebuilds_the_face": "It moves atoms of the slab by up to about 1.6 Å."}, "known_errors": ["Against 9 binding energies of H, O and small molecules on Ru, Rh and Ir, derived from measurements, the mean absolute error was 0.33 eV (29% of the mean size) in rev-vdW-DF2, 0.49 (43%) in r²SCAN+rVV10, 0.33 (29%) in optB88-vdW and 0.29 (25%) in RPBE. In rev-vdW-DF2, all of them were too strong. RPBE's error is mostly that of NH₃ and two alkanes, which it binds too weakly or not at all. In rev-vdW-DF2, 7 differences between them of over 0.2 eV (0.61 on average) were 25% off, and 100% had the right sign. So rev-vdW-DF2 missed our pass mark (0.2 eV and 25%, with differences under 50% off and 85% right in sign). Trends between faces are barely tested. No measured case had a halogen, a precursor or a large ligand, or was on Mo or a compound.", "That check is of clean faces. Among spectators only two values were checked, water's binding among O on Ru and CO's barrier to burning among O on Rh (with 0.44 of a layer, against the measured 0.5), and the mean absolute error was 0.18 eV (20% of the mean size) in rev-vdW-DF2, 0.33 (37%) in r²SCAN+rVV10, 0.18 (21%) in optB88-vdW and 0.27 (30%) in RPBE. These are too few for a pass.", "A lower arrangement may exist. A fragment that is no step's reactant has seldom had such a start.", "Of 161 random states and tops on covered faces, a search twice as long from another seed found one lower by over 0.1 eV for 29 (18%), by 1.12 eV at most, and only a higher one for 25. It found one for 1 of the 2 that had none.", "In 14 random cases with no spin in the narrower cells, VASP's r²SCAN+rVV10 gave the saddles' heights over their two ends within 0.008 eV of this program's on average (1.0% of their mean size), and 0.04 eV at worst."], "search": "The learned potential PET-MAD relaxed 32 starts, and then 16 changes to the lowest. The starts brought the free molecule down onto the layer, so a lower form may lie behind a barrier. Another learned potential relaxed the lowest again, with more starts. DFT relaxed 5 of the proposed structures.", "reaction": "SiH4(g) → SiH4*", "its_energy_eV": {"covered": {"rev-vdW-DF2": -0.28, "r²SCAN+rVV10": -0.29, "optB88-vdW": -0.33, "RPBE": 0.18, "range": "0.51 eV, 189% of their mean size (0.05 eV without RPBE)", "signs": "differ, but only by RPBE's"}, "clean": {"rev-vdW-DF2": -0.23, "r²SCAN+rVV10": -0.22, "optB88-vdW": -0.28, "RPBE": 0.1}}, "rise_from_the_clean_face_eV": {"rev-vdW-DF2": -0.06, "r²SCAN+rVV10": -0.07, "optB88-vdW": -0.06, "RPBE": 0.07, "range": "0.14 eV, of values near zero (0.01 eV without RPBE)", "signs": "differ, but only by RPBE's"}, "in_rev-vdW-DF2": {"bonded": "no bond to the slab", "bonded_on_the_clean_face": "no bond to the slab", "bonds_to_the_slab_Å": "none, and the nearest contact is 3.09 Å", "own_bonds_Å": {"Si1–H2": 1.49, "Si1–H3": 1.49, "Si1–H4": 1.49, "Si1–H5": 1.49}, "bader_charge_e": -0.03, "bader_charges_e": {"Si1": 2.61, "H2": -0.65, "H3": -0.66, "H4": -0.67, "H5": -0.66}, "work_function_eV": {"the_layer_alone": 4.62, "with_it": 4.58}, "wavenumbers_cm-1": "33 49 63 80 135 149 859 867 872 932 934 2147 2154 2163 2176", "structure_Å": "Si1 0.00 0.00 4.88; H2 -0.79 -0.91 5.75; H3 -0.93 0.81 4.04; H4 0.90 -0.80 3.99; H5 0.83 0.92 5.71"}, "doubts": ["Some of these results are doubtful; see the notes after them."], "notes_on_the_results": {"doubts": ["SiH4* moves distant atoms of the slab or the layer by up to 1.09 Å, so its energy may include a change of the face itself."]}, "run_times": ["a search for a fragment's layers with the learned potential PET-MAD (113 atoms): 2,237 s on 16 vCPUs (AMD EPYC).", "anneals by molecular dynamics, and relaxations with a learned potential, and not DFT (105 atoms): 147 s on one shared H100.", "relaxations with a learned potential, and not DFT, 2 runs (105 to 110 atoms): 1 to 6 s each on one shared H100.", "rev-vdW-DF2 relaxation of a slab in our DFT code, 10 runs (105 to 110 atoms): 48 to 801 s each on 16 vCPUs (AMD EPYC, Intel Xeon).", "rev-vdW-DF2 single point on a slab in our DFT code, with a search for lower electronic states, 6 runs (105 to 110 atoms): 18 to 359 s each on 16 vCPUs (AMD EPYC, Intel Xeon).", "a search for a fragment's poses with the learned potential PET-MAD (110 atoms): 300 s on 16 vCPUs (AMD EPYC).", "r²SCAN+rVV10 single point on a slab in our DFT code, with a search for lower electronic states, 3 runs (105 to 110 atoms): 195 to 308 s each on 16 vCPUs (Intel Xeon).", "optB88-vdW single point on a slab in our DFT code, with a search for lower electronic states, 3 runs (105 to 110 atoms): 37 to 84 s each on 16 vCPUs (AMD EPYC, Intel Xeon).", "RPBE single point on a slab in our DFT code, with a search for lower electronic states, 3 runs (105 to 110 atoms): 40 to 98 s each on 16 vCPUs (Intel Xeon).", "rev-vdW-DF2 force constants of an adsorbate by finite differences in our DFT code (110 atoms): 394 s on 16 vCPUs (AMD EPYC)."]}